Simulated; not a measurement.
{"formula": "Sc3Co2In3", "space_group": "P-62m", "property": "plasma frequency and Fermi velocity", "method": {"name": "r²SCAN", "program": "The DFT code and BoltzTraP2 26.3.1", "known_error": "In our tests on 28 metals, its plasma frequencies missed the measured ones by 13% in the median and were mostly too high, most of all in the magnets Fe and FeSn, at 1.7 and 2.6 times the measured."}, "notes": ["BoltzTraP2 interpolated the bands from 812 irreducible k-points. The sums over the Fermi surface are at 300 K, without spin–orbit coupling. The plasma frequency is Drude's, unscreened. All electrons are taken to have one mean free path λ, which isn't calculated. Correlations that make electrons heavier are left out.", "These are the figures of the magnetic order that is given, and can change much with that order.", "The remaining notes are on the crystal's structure and ground state.", "r²SCAN puts the magnetic metals Cr, Fe and Co too low in energy beside many of their compounds, so one that has been made can seem unstable, most of all where that element is among its competing phases.", "r²SCAN can give a metal moments that are too large, or that the real one lacks, and can choose the wrong order."], "caution": "The crystal's structure or ground state is in some doubt; see the notes after the results.", "structure": {"cell": {"a": 7.264, "c": 3.362}, "sites": [["Sc", "3f", 0.4189, 0, 0], ["Co", "2d", "1/3", "2/3", 0.5], ["In", "3g", 0.7586, 0, 0.5]], "relaxed_in": "r²SCAN", "starting_structure": "a calculated one from the Alexandria database"}, "values": {"plasma_frequency_eV": 2.74, "rms_fermi_velocity_1e5_m_per_s": 3.26, "resistivity_times_mean_free_path_1e-16_ohm_m2": 24.1, "lowest_plasma_frequency_eV": 1.98, "highest_plasma_frequency_eV": 3.83, "resistivity_times_mean_free_path_along_best_axis_1e-16_ohm_m2": 13.4, "resistivity_times_mean_free_path_along_worst_axis_1e-16_ohm_m2": 40.4}, "ground_state": {"method": "r²SCAN", "program": "dft", "energy_above_hull_meV_per_atom": 58, "magnetic_order": "antiferromagnetic"}, "notes_on_the_results": {"notes": ["The plasma frequency is 1.98 eV in the ab plane and 3.83 along c, with a root mean square of 2.74. On their own k-mesh, these sums have 0.52 states per eV and atom at the Fermi level.", "The resistivity times λ is 40.4 × 10⁻¹⁶ Ω m² in the ab plane and 13.4 along c, with a harmonic mean of 24.1.", "The remaining notes are on the crystal's structure and ground state.", "The pattern of the opposed spins is in doubt, since the order that was lowest in rougher runs seems to lack a change of structure by which the ground state gained.", "In its magnetic order, a distortion strains the crystal by up to 0.5% and shifts atoms by up to 0.10 Å, which is averaged out in the structure that is given."]}, "run_times": {"this_property": ["r²SCAN single point with band energies, 8 runs (16 atoms, 360 k-points, spin-polarised): from 46 s (bands at 54 k-points) to 2.4 min (bands at 320 k-points) on 16 vCPUs (AMD EPYC), summing to 14 min.", "BoltzTraP2, band interpolation and Boltzmann transport, 4 runs (16 atoms, 20 bands): from 4 s (54 irreducible k-points) to 8 s (812 irreducible k-points) on 4 vCPUs (Intel Xeon), summing to 21 s.", "Together these used 3.8 vCPU-hours."]}}